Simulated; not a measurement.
{"defect": "a vacancy of O", "passivant": "S", "place": "1.3 Å into the amorphous In₂O₃ from interface 1, amorphous In₂O₃ under amorphous HfO₂", "stack": "amorphous HfO₂ on amorphous In₂O₃", "series": ["the passivants of one O vacancy (at O91, a vacancy of O) in a stack of amorphous HfO₂ on amorphous In₂O₃, by the passivant", "S at the O vacancy of amorphous In₂O₃ in a stack of amorphous HfO₂ on amorphous In₂O₃, by its depth at interface 1, amorphous In₂O₃ under amorphous HfO₂"], "model": "The clean cell has 250 atoms and is 11.0 × 11.0 Å in the plane. It repeats 14 Å of amorphous In₂O₃ and 12 Å of amorphous HfO₂, with no vacuum. The periodic stack has 14 Å of amorphous In₂O₃ and 12 Å of amorphous HfO₂, with two abrupt interfaces and no hydrogen. Both glasses were melted and quenched together, with walls to keep their cations from mixing, on the learned potential NEP89, and then annealed on the learned potential PET-MAD, while a restraint kept the layers from polarising along the normal. This one was chosen from 8 that r²SCAN relaxed, by their energies, gaps, built-in fields and odd coordinations. r²SCAN aged it by keeping whichever of 420 local disturbances lowered it without ordering the glass further, and relaxed its atoms and its period at a fixed area. It is one model of many possible local structures.", "method": "Plane-wave PAW DFT in our DFT code, with waves that fade out about a cutoff of 510 eV and end at 561, the one k-point (¼, ¼, ¼) and 0.01 eV of Gaussian smearing. The meta-GGA r²SCAN and the screened hybrid HSE06 each relaxed all the atoms, at a fixed lattice. The learned potential PET-MAD, which knows no charge, relaxed 44 starts of the bare defect and 40 with the passivant, and proposed their forms. Rough neutral single points, and then the relaxed states' orbitals, suggested which charges could be stable with the Fermi level between about -0.3 and 3.6 eV on HSE06's scale below. No charge past ±4 was tried, nor past ±2 in a cell that differs from the clean one only by an O atom or an added H. This case is an exception, as its search went on to +6. r²SCAN relaxed the likeliest forms, and any that were built by rule, with the charge +2, +1 or 0 when bare and +6, +5, +4, +3, +2, +1 or 0 with the passivant. In each charge that the bare defect or the passivated one held, it also relaxed any new form among the lowest two that another learned potential found from those forms and 32 or more distortions. For the bare and the passivated defect that search had two rounds, whose starts and forms are counted together, repeats included. The second had more and other distortions, and handed up to twice as many forms to r²SCAN. The search also started again from lower forms that other searches of this cell had reached. At the last, a form with another O on the guest's site also counted if the guest was near that site and bonded to that O, or about as near as in the form that it replaced. In the end, in the model of the images, one Gaussian and its dipole were replaced, unless that gave a lower energy, by three Gaussian charges of either sign, at the defect's centre and 4 Å above and below it, which add up to its own and are fitted to the far atoms' potential. The forms were then ranked again. HSE06 relaxed the lowest of them, and further starts. Each charge's lowest state was then solved again with a free spin and a search for lower electronic states. A charge counts only if it stays at the defect, and its periodic images are removed by this study's own solution of Komsa and Pasquarello's model for layered dielectrics. The single points are only of the charges that HSE06 holds. So small a cell can't show a shallow level. A layer's band edges are calculated apart, in the same functional on a k-mesh, and lined up by the potential at its inner atoms. They are the bulk material's, and lack a thin layer's confinement, though a monolayer's are those of the lone sheet. A crystal's have r²SCAN's shift from spin–orbit coupling, which nothing else has, and a glass's lie in the tails of its bands. No energy has vibrations or temperature.", "known_errors": "Against 10 measured activation energies of H₂'s reaction with dangling bonds and of the H's loss, with zero-point terms, HSE06 was 0.35 eV off on average (16% of their size). That missed our marks, but beat predicting no change between like cases. The others' mean misses were: HISS 0.36 eV (17%), r²SCAN 0.39 eV (18%). At the Si and Ge of a channel, its barriers counted from H₂ in the gas were on average 0.33 eV too low (21%), and its energies to free an H atom 0.48 eV too high (18%). Some of the measured barriers count from H₂ dissolved in the oxide, which could move that first error by 0.1 eV (6%) either way. Those are all in Si, SiGe, SiC or SiO₂, and no other material's, passivant's or step's energy was checked. r²SCAN's anharmonic X–H stretches were on average 2.6% from 12 measured ones, some of them on free surfaces. That failed our check, as it did no better between like cases than predicting no change. Against 10 measured levels of dangling bonds at Si and SiC under SiO₂, HSE06 was 0.58 eV off on average (28% of the gap). That failed our check, as it did no better between like cases than predicting no change. On Si its +1/0 levels were on average 0.31 eV too low (28%), and its 0/−1 levels 0.13 eV too high (12%). On SiC those of a C adatom over a second-layer C, which may not be the measured centre, were 2.01 eV too high (62%). Against 46 measured levels of main-group defects in bulk crystals, placed in the middle of such stacks' channels, HSE06 gave a value for 43, and was 0.13 eV off on average (7% of the gap). That missed our marks, but beat predicting no change between like cases. Against 24 measured levels of transition metals placed likewise, HSE06 was 0.18 eV off on average (13% of the gap). That passed our check. Against 9 measured levels in insulators, which are less surely assigned, HSE06 gave a value for 7, and was 0.54 eV off on average (8% of the insulator's calculated gap), mostly too low. That missed our marks, but beat predicting no change between like cases. Against 36 measured valence offsets at insulators, HSE06 was 0.73 eV off on average (36% of their size), mostly too low. That missed our marks, but beat predicting no change between like cases. HSE06's isotropic hyperfine couplings were a median of 22% from 9 measured ones. That missed our marks, but beat predicting no change between like cases. A 4×4 k-mesh moved r²SCAN's formation energies of seven defects by up to 0.03 eV (about 1%) in a stack on Si that is 12 Å wide, and a Si vacancy's by 0.18 eV (about 5%) in one of 11 Å. The search for forms had one round unless the method says two, and it can miss a lower one, above all in a glass. After one round, a harder search put some charge over 0.1 eV lower in r²SCAN in 18 of 70 random defects, by 0.55 eV on average (19% of those formation energies) and up to 1.3. After two, a third round did so in 8 of 50 others, by 0.47 eV on average (23% of those formation energies) and up to 1.0. A state with fewer than two unpaired electrons had our DFT code's light search for lower electronic states, and its standard one lowered none of 180 such states. In 139 defects, VASP's r²SCAN levels on the same structures differed by 0.02 eV on average (0.8% of the first layer's HSE06 gap). In 73 cases drawn at random, a wider search from another seed found a passivated form over 0.1 eV lower in r²SCAN for 21, by up to 3.44 eV (74% of its binding energy). In 69 cases, VASP's r²SCAN binding energy on the same structures differed by 0.03 eV on average (0.5%).", "notes": ["In HSE06's charge +6, +5 and +4 the passivated vacancy has moved or spread, by the test that the bare one has. Such a charge's energies and levels include that rearrangement.", "At a level outside the gap of amorphous In₂O₃, one of the two charges would in time give its carrier to those bands. It stays at the defect here, since this thin cell's gap is wider or its own atoms hold it.", "Bare: In r²SCAN charge +2 lies 0.89 eV lower, by its relaxation alone, once the defect has moved to a site nearby, which isn't counted here.", "Bare: No vacancy was annealed. An ionic glass can close up around an ionised one, so charge +2 may reach lower forms, which would raise its levels. In two bulk cells of amorphous IGZO, anneals gained 0.5 to 0.9 eV, though much of that may have been the glass's own ageing.", "Bare: A level within about 1 eV of an edge of amorphous In₂O₃ may be that of a carrier which the glass traps by itself, beside the defect.", "With the passivant: In HSE06 these atoms have left their sites in the clean stack, by up to 2.8 Å: in charge +6, S251, O57, O97, O102 and O112; in charge +5 and +4, S251, In18, In44, O57, O97 and O112; in charge +3, In1. The energies and levels of such a charge include that rearrangement.", "With the passivant: In charge +5 the atoms ended in different forms in HSE06 and r²SCAN, so part of their difference is one of structure.", "With the passivant: In HSE06's charge +6, +5 and +4 the stack has rebonded well beyond the defect, and an atom over 5 Å away has moved by over 1 Å. Its energy and levels include that rearrangement.", "With the passivant: In HSE06 the far atoms' potential fits the model of charge +6 and +5 poorly, so its correction is less sure.", "With the passivant: A level within about 1 eV of an edge of amorphous In₂O₃ may be that of a carrier which the glass traps by itself, beside the defect.", "With the passivant: In charge +6 it lies 2.4 Å into the amorphous In₂O₃ from interface 1, amorphous In₂O₃ under amorphous HfO₂.", "With the passivant: In charge +5 it lies 2.3 Å into the amorphous In₂O₃ from interface 1, amorphous In₂O₃ under amorphous HfO₂.", "With the passivant: In charge +4 it lies 2.4 Å into the amorphous In₂O₃ from interface 1, amorphous In₂O₃ under amorphous HfO₂."], "conventions": "Edges, levels and orbitals count from each functional's own valence edge of amorphous In₂O₃, where that layer comes nearest to the bare defect. A built-in field makes that edge vary with depth, which moves any energy that changes the charge. A binding energy is what it takes to remove the passivant, and a reaction energy is negative where passivation gives energy off. A solid element has its r²SCAN structure, a dense k-mesh, and no spin unless it's Cr, Mn, Fe, Co or Ni. An energy at an edge or at mid-gap has the Fermi level there in amorphous In₂O₃, and each defect in its lowest held charge. Atoms keep their numbers in the clean stack, added ones follow those, and z runs across the layers. Each near atom is at its periodic image nearest the defect, so a bond may cross the cell's edge. An IAO charge is an atom's charge in our DFT code's intrinsic atomic orbitals.", "band_edges_eV": {"HSE06": {"amorphous In₂O₃": {"valence": 0.0, "conduction": 2.04}, "amorphous HfO₂": {"valence": -0.28, "conduction": 5.28}}, "HISS": {"amorphous In₂O₃": {"valence": 0.0, "conduction": 2.96}, "amorphous HfO₂": {"valence": -0.3, "conduction": 6.06}}, "TASK": {"amorphous In₂O₃": {"valence": 0.0, "conduction": 2.02}, "amorphous HfO₂": {"valence": -0.28, "conduction": 5.04}}, "r²SCAN": {"amorphous In₂O₃": {"valence": 0.0, "conduction": 1.12}, "amorphous HfO₂": {"valence": -0.27, "conduction": 4.17}}}, "binding_energy_eV": {"against a free S atom": {"with both in charge +2": {"HSE06": 1.39, "HISS": 1.4, "r²SCAN": 1.52}, "with both in charge 0": {"HSE06": 3.68, "HISS": 3.91}, "at the valence edge": {"HSE06": 9.32, "HISS": 11.63, "r²SCAN": 5.88}, "at mid-gap": {"HSE06": 5.25, "HISS": 5.71, "r²SCAN": 3.63}, "at the conduction edge": {"HSE06": 1.55, "HISS": 2.29, "r²SCAN": 1.96}}}, "reaction_energy_at_mid-gap_eV": {"exchanging atoms with orthorhombic S₈": {"HSE06": -2.41, "HISS": -3.02, "r²SCAN": -0.68}, "from H₂S, giving off H₂": {"HSE06": -1.98, "HISS": -2.52, "r²SCAN": -0.4}}, "effect on the gap of amorphous In₂O₃": {"bare, it has the charge +2 across the gap, as a fixed charge or an ionised donor; with the passivant, it has a deep level in the gap, though the search didn't reach charge +8, which may be lower": ["HSE06", "HISS", "TASK", "r²SCAN"]}, "lowest_held_charges_as_the_Fermi_level_rises_through_that_gap": {"bare": {"HSE06": ["+2"], "HISS": ["+2"], "TASK": ["+2"], "r²SCAN": ["+2"]}, "passivated": {"HSE06": ["+6", "+4", "0"], "HISS": ["+6", "+4", "0"], "TASK": ["+6", "+4", "0"], "r²SCAN": ["+6", "+4"]}}, "charge_transition_levels_eV": {"bare": {"+2/0": {"HSE06": 3.1, "HISS": 3.77, "TASK": 2.52}}, "passivated": {"+6/+5, which are never the lowest together in HSE06": {"HSE06": 3.03, "HISS": 3.85, "TASK": 1.71}, "+6/+4": {"HSE06": 1.86, "HISS": 2.51, "TASK": 0.85, "r²SCAN": 0.83}, "+5/+4, which are never the lowest together in HSE06": {"HSE06": 0.68, "HISS": 1.17, "TASK": -0.01}, "+4/+3, which are never the lowest together in HSE06": {"HSE06": 3.4, "HISS": 4.02, "TASK": 2.47, "r²SCAN": 2.47}, "+4/0": {"HSE06": 2.03, "HISS": 2.56, "TASK": 1.19, "r²SCAN": 1.22}, "+3/+2, which are never the lowest together in HSE06": {"HSE06": 0.82, "HISS": 1.19, "TASK": 0.07, "r²SCAN": 0.21}, "+2/+1, which are never the lowest together in HSE06": {"HSE06": 2.68, "HISS": 3.32, "TASK": 1.84, "r²SCAN": 1.68}, "+1/0, which are never the lowest together in HSE06": {"HSE06": 1.23, "HISS": 1.72, "TASK": 0.39, "r²SCAN": 0.52}}}, "agreement_of_the_functionals": {"spread_of_the_binding_energy_at_mid-gap": "2.08 eV, or 40% of HSE06's binding energy", "all_give_the_reaction_with_the_elements_one_sign": true}, "bare_at_mid-gap_in_HSE06": [{"charge": "+2", "net_spin_moment_mu_B": 0, "atoms": [{"atom": "In17", "bonds_angstrom": {"O203": 2.132, "O225": 2.165, "O120": 2.19, "O126": 2.198, "O102": 2.217, "O57": 2.23}, "iao_charge": 1.19, "iao_charge_in_the_clean_stack": 1.19}, {"atom": "Hf146", "bonds_angstrom": {"O126": 1.942, "O180": 2.008, "O106": 2.035, "O56": 2.131, "O60": 2.179, "O90": 2.222}, "iao_charge": 1.52, "iao_charge_in_the_clean_stack": 1.55}, {"atom": "In1", "bonds_angstrom": {"O90": 2.072, "O57": 2.076, "O70": 2.078, "O115": 2.222, "O225": 2.43}, "iao_charge": 1.21, "iao_charge_in_the_clean_stack": 1.2}, {"atom": "In18", "bonds_angstrom": {"O202": 2.022, "O112": 2.064, "O60": 2.129, "O115": 2.167, "O116": 2.238}, "iao_charge": 1.21, "iao_charge_in_the_clean_stack": 1.2}, {"atom": "In2", "bonds_angstrom": {"O54": 2.104, "O67": 2.138, "O223": 2.142, "O73": 2.243, "O216": 2.287, "O122": 2.348}, "iao_charge": 1.26, "iao_charge_in_the_clean_stack": 1.25}, {"atom": "O79", "bonds_angstrom": {"In8": 2.075, "In48": 2.116, "In4": 2.143}, "bond_angles_degrees": [100.4, 104.0, 132.1], "iao_charge": -0.82, "iao_charge_in_the_clean_stack": -0.79}, {"atom": "In8", "bonds_angstrom": {"O79": 2.075, "O112": 2.128, "O57": 2.179, "O64": 2.217, "O96": 2.372, "O115": 2.469}, "iao_charge": 1.24, "iao_charge_in_the_clean_stack": 1.21}, {"atom": "O239", "bonds_angstrom": {"In11": 2.07, "In5": 2.16, "In44": 2.166}, "bond_angles_degrees": [94.1, 118.6, 123.4], "iao_charge": -0.84, "iao_charge_in_the_clean_stack": -0.82}], "distances_across_the_defect_angstrom": {"In17–In1": 3.3, "In17–Hf146": 3.48, "In1–In18": 3.62, "Hf146–In1": 3.76, "Hf146–In18": 4.0, "In17–In18": 4.55}, "new_bonds_angstrom": {"In2–O216": 2.29, "In8–O64": 2.22, "In13–O174": 2.28, "In17–O57": 2.23, "In35–O101": 2.48, "In38–O225": 2.34, "In48–O122": 2.36}, "broken_bonds_angstrom": {"In2–O79": 3.14, "In8–O239": 3.13, "In13–O90": 2.62, "In46–O225": 3.26, "O129–Hf147": 3.09}, "largest_move_of_a_host_atom_angstrom": {"within 5 Å": 0.93, "beyond": 0.6}, "included_correction_for_periodic_images_eV": 0.2}], "passivated_in_HSE06": [{"charge": "+6", "net_spin_moment_mu_B": 0, "atoms": [{"atom": "S251", "bonds_angstrom": {"O57": 1.471, "O112": 1.506, "O102": 1.526, "In18": 2.529}, "bond_angles_degrees": [98.2, 99.2, 110.4, 110.6, 116.5, 119.3], "iao_charge": 1.86}, {"atom": "In1", "bonds_angstrom": {"O70": 2.106, "O90": 2.122, "O225": 2.163, "O112": 2.213, "O97": 2.236}, "iao_charge": 1.3, "iao_charge_in_the_clean_stack": 1.2}, {"atom": "O57", "bonds_angstrom": {"S251": 1.471, "In8": 2.316}, "bond_angles_degrees": [119.1], "iao_charge": -0.8, "iao_charge_in_the_clean_stack": -0.85}, {"atom": "O115", "bonds_angstrom": {"In7": 2.037, "In18": 2.139, "In8": 2.208}, "bond_angles_degrees": [115.2, 116.7, 121.5], "iao_charge": -0.82, "iao_charge_in_the_clean_stack": -0.81}, {"atom": "In7", "bonds_angstrom": {"O115": 2.037, "O88": 2.049, "O121": 2.178, "O85": 2.179, "O84": 2.349}, "iao_charge": 1.26, "iao_charge_in_the_clean_stack": 1.23}, {"atom": "O61", "bonds_angstrom": {"In12": 2.074, "In5": 2.112, "In24": 2.158}, "bond_angles_degrees": [100.7, 101.4, 135.4], "iao_charge": -0.82, "iao_charge_in_the_clean_stack": -0.83}, {"atom": "In8", "bonds_angstrom": {"O79": 2.093, "O115": 2.208, "O223": 2.216, "O239": 2.222, "O96": 2.276, "O57": 2.316}, "iao_charge": 1.23, "iao_charge_in_the_clean_stack": 1.21}, {"atom": "O112", "bonds_angstrom": {"S251": 1.506, "In1": 2.213, "In17": 2.382}, "bond_angles_degrees": [96.7, 100.0, 142.7], "iao_charge": -0.81, "iao_charge_in_the_clean_stack": -0.81}], "new_bonds_angstrom": {"In1–O97": 2.24, "In1–O112": 2.21, "In6–O100": 2.36, "In8–O223": 2.22, "In11–O83": 2.19, "In13–O174": 2.1, "In17–O112": 2.38, "In18–S251": 2.53, "In20–O66": 2.26, "In20–O125": 2.22, "In23–O78": 2.43, "In28–O248": 2.23, "In29–O107": 2.21, "In33–O242": 2.47, "In34–O64": 2.17, "In41–O86": 2.34, "In44–O117": 2.29, "In46–O104": 2.29, "In46–O220": 2.28, "In49–O127": 2.44, "O57–S251": 1.47, "O93–Hf147": 2.13, "O95–Hf134": 2.54, "O102–S251": 1.53, "O112–S251": 1.51, "Hf138–O215": 2.59, "Hf147–O183": 2.43, "Hf149–O219": 2.28}, "broken_bonds_angstrom": {"In1–O57": 3.8, "In1–O115": 3.98, "In7–O61": 2.88, "In8–O112": 4.01, "In12–O87": 2.79, "In13–O90": 3.52, "In18–O112": 3.12, "In19–O125": 3.56, "In20–O117": 3.0, "In21–O104": 2.55, "In23–O111": 2.67, "In24–O174": 3.31, "In28–O67": 3.42, "In29–O112": 4.43, "In32–O83": 2.67, "In34–O86": 2.99, "In36–O209": 2.99, "In37–O223": 3.15, "In39–O97": 4.08, "In43–O100": 2.7, "In44–O112": 5.84, "In46–O57": 4.11, "In46–O64": 2.94, "In47–O102": 3.29, "O102–Hf147": 4.31, "Hf134–O183": 3.41, "Hf147–O185": 3.57}, "largest_move_of_a_host_atom_angstrom": {"within 5 Å": 2.85, "beyond": 1.3}, "included_correction_for_periodic_images_eV": 1.61, "near_atoms_angstrom": {"S251": [-0.63, 0.06, -0.93], "O112": [0.75, -0.5, -0.71], "O102": [-0.59, 1.24, 0.03], "In17": [1.66, 1.45, 0.33], "O57": [-0.78, 0.53, -2.32], "O60": [-0.42, -2.53, 1.09], "In18": [-1.95, -2.01, -0.3], "O126": [2.4, 0.04, 1.71], "Hf146": [1.49, -1.71, 1.9], "O106": [-0.1, -0.81, 2.87], "O116": [-2.67, -0.96, 1.41], "In1": [2.54, -1.24, -1.77], "O225": [3.18, 0.64, -0.9], "O90": [2.63, -2.19, 0.12], "In29": [-2.61, 2.29, 0.09], "O115": [-1.24, -2.36, -2.29], "O87": [-1.69, 3.28, -1.39], "O97": [2.14, 0.22, -3.41], "In8": [-1.61, -0.92, -3.92], "O84": [-1.08, -4.86, -0.52], "O239": [-3.65, -1.46, -3.2], "O96": [-2.44, 1.16, -4.29], "O70": [2.76, -2.3, -3.57], "O79": [0.1, -1.04, -5.11], "In7": [-1.08, -4.32, -2.81], "O88": [-0.31, 4.79, -2.97], "In24": [-3.04, -4.99, 0.31], "In5": [-4.38, -3.27, -2.16], "In12": [-4.39, 3.88, -1.79], "O85": [0.42, -4.27, -4.39], "O223": [-2.63, -1.32, -5.85], "O61": [-3.61, -5.2, -1.76], "O121": [-2.35, -4.3, -4.58]}}, {"charge": "+5", "net_spin_moment_mu_B": 1, "atoms": [{"atom": "S251", "bonds_angstrom": {"O57": 1.485, "O112": 1.515, "In18": 2.796}, "bond_angles_degrees": [101.8, 107.4, 131.7], "iao_charge": 1.35}, {"atom": "In1", "bonds_angstrom": {"O90": 2.11, "O115": 2.118, "O97": 2.153, "O70": 2.154}, "bond_angles_degrees": [74.0, 98.0, 104.6, 112.8, 117.0, 135.5], "iao_charge": 1.26, "iao_charge_in_the_clean_stack": 1.2}, {"atom": "O57", "bonds_angstrom": {"S251": 1.485, "In8": 2.272}, "bond_angles_degrees": [124.4], "iao_charge": -0.72, "iao_charge_in_the_clean_stack": -0.85}, {"atom": "O225", "bonds_angstrom": {"In21": 2.039, "In17": 2.104, "In46": 2.124}, "bond_angles_degrees": [98.6, 102.9, 117.7], "iao_charge": -0.83, "iao_charge_in_the_clean_stack": -0.82}, {"atom": "In7", "bonds_angstrom": {"O88": 2.125, "O115": 2.134, "O121": 2.174, "O84": 2.219, "O85": 2.224}, "iao_charge": 1.27, "iao_charge_in_the_clean_stack": 1.23}, {"atom": "O61", "bonds_angstrom": {"In5": 2.048, "In12": 2.075, "In24": 2.227}, "bond_angles_degrees": [95.0, 99.5, 119.4], "iao_charge": -0.82, "iao_charge_in_the_clean_stack": -0.83}, {"atom": "In8", "bonds_angstrom": {"O79": 2.159, "O223": 2.184, "O115": 2.205, "O239": 2.215, "O57": 2.272, "O96": 2.316}, "iao_charge": 1.22, "iao_charge_in_the_clean_stack": 1.21}, {"atom": "O112", "bonds_angstrom": {"S251": 1.515, "In17": 2.227}, "bond_angles_degrees": [119.6], "iao_charge": -0.73, "iao_charge_in_the_clean_stack": -0.81}], "new_bonds_angstrom": {"In1–O97": 2.15, "In6–O100": 2.37, "In8–O223": 2.18, "In11–O83": 2.2, "In13–O174": 2.22, "In16–O184": 2.3, "In17–O112": 2.23, "In18–O89": 2.2, "In18–O130": 2.13, "In18–O239": 2.35, "In18–S251": 2.8, "In20–O66": 2.27, "In20–O125": 2.27, "In23–O78": 2.21, "In28–O248": 2.19, "In29–O107": 2.18, "In31–O185": 2.45, "In34–O64": 2.17, "In41–O86": 2.31, "In44–O111": 2.21, "In44–O117": 2.19, "In46–O104": 2.19, "In49–O127": 2.34, "O57–S251": 1.48, "O93–Hf147": 2.79, "O112–S251": 1.51, "Hf138–O215": 2.49}, "broken_bonds_angstrom": {"In1–O57": 3.2, "In1–O225": 3.07, "In7–O61": 2.57, "In8–O112": 4.16, "In9–O94": 2.75, "In12–O130": 3.0, "In13–O90": 2.98, "In18–O60": 3.81, "In18–O112": 3.97, "In18–O115": 3.85, "In19–O125": 3.62, "In20–O117": 3.25, "In21–O104": 2.79, "In23–O111": 2.94, "In24–O174": 2.78, "In28–O67": 3.52, "In29–O112": 3.88, "In29–O130": 3.37, "In32–O83": 2.72, "In34–O86": 3.04, "In36–O209": 2.98, "In37–O223": 3.22, "In39–O97": 4.25, "In43–O100": 2.66, "In44–O112": 5.83, "In44–O239": 3.33, "In46–O57": 4.04, "In46–O64": 2.77, "In50–O127": 2.7, "Hf147–O185": 3.09}, "largest_move_of_a_host_atom_angstrom": {"within 5 Å": 2.54, "beyond": 1.37}, "hirshfeld_spins": {"S251": 0.48, "O57": 0.18, "O112": 0.13}, "hyperfine_couplings_MHz": [{"atom": "S251", "isotope": "S-33", "isotropic": 24.8, "principal_values": [-38.2, -32.0, 144.7]}, {"atom": "In18", "isotope": "In-115", "isotropic": 66.7, "principal_values": [53.0, 53.6, 93.7]}, {"atom": "O57", "isotope": "O-17", "isotropic": -18.1, "principal_values": [-83.6, 13.8, 15.4]}, {"atom": "In29", "isotope": "In-115", "isotropic": -75.3, "principal_values": [-80.3, -77.7, -68.0]}], "localised_orbitals": [{"eV": -0.5, "spin": "up", "filling": 1.0, "share_on_the_near_atoms": 0.85, "largest_shares": {"S251": 0.39, "O57": 0.14, "O112": 0.12, "O87": 0.07}}, {"eV": 1.68, "spin": "down", "filling": 0.0, "share_on_the_near_atoms": 0.93, "largest_shares": {"S251": 0.45, "O57": 0.15, "O112": 0.11}}], "included_correction_for_periodic_images_eV": 1.38}, {"charge": "+4", "net_spin_moment_mu_B": 0, "atoms": [{"atom": "S251", "bonds_angstrom": {"O57": 1.534, "O112": 1.563, "In29": 2.516, "In18": 2.615}, "bond_angles_degrees": [86.5, 105.0, 107.4, 107.5, 109.0, 137.4], "iao_charge": 1.12}, {"atom": "In1", "bonds_angstrom": {"O115": 2.122, "O90": 2.148, "O70": 2.163, "O97": 2.181, "O112": 2.304}, "iao_charge": 1.26, "iao_charge_in_the_clean_stack": 1.2}, {"atom": "O57", "bonds_angstrom": {"S251": 1.534, "In8": 2.189}, "bond_angles_degrees": [114.6], "iao_charge": -0.77, "iao_charge_in_the_clean_stack": -0.85}, {"atom": "O225", "bonds_angstrom": {"In21": 2.05, "In17": 2.112, "In46": 2.13}, "bond_angles_degrees": [97.1, 101.4, 119.5], "iao_charge": -0.83, "iao_charge_in_the_clean_stack": -0.82}, {"atom": "In8", "bonds_angstrom": {"O79": 2.169, "O115": 2.183, "O57": 2.189, "O223": 2.19, "O239": 2.231, "O96": 2.417}, "iao_charge": 1.21, "iao_charge_in_the_clean_stack": 1.21}, {"atom": "O112", "bonds_angstrom": {"S251": 1.563, "In17": 2.223, "In1": 2.304}, "bond_angles_degrees": [110.5, 114.9, 120.8], "iao_charge": -0.75, "iao_charge_in_the_clean_stack": -0.81}, {"atom": "In9", "bonds_angstrom": {"O63": 2.117, "O211": 2.133, "O71": 2.16, "O53": 2.18, "O213": 2.195}, "iao_charge": 1.25, "iao_charge_in_the_clean_stack": 1.22}, {"atom": "O94", "bonds_angstrom": {"In36": 2.092, "In40": 2.103, "In42": 2.117}, "bond_angles_degrees": [102.1, 104.9, 128.7], "iao_charge": -0.8, "iao_charge_in_the_clean_stack": -0.8}], "new_bonds_angstrom": {"In1–O97": 2.18, "In1–O112": 2.3, "In6–O100": 2.36, "In8–O223": 2.19, "In11–O83": 2.22, "In13–O174": 2.25, "In16–O184": 2.32, "In17–O112": 2.22, "In18–O89": 2.23, "In18–O130": 2.19, "In18–O239": 2.34, "In18–S251": 2.62, "In20–O66": 2.29, "In20–O125": 2.29, "In23–O78": 2.22, "In28–O248": 2.2, "In29–S251": 2.52, "In34–O64": 2.17, "In41–O86": 2.33, "In44–O111": 2.17, "In44–O117": 2.22, "In46–O104": 2.21, "In49–O127": 2.34, "O57–S251": 1.53, "O112–S251": 1.56, "Hf138–O215": 2.51}, "broken_bonds_angstrom": {"In1–O57": 3.24, "In1–O225": 3.0, "In8–O112": 4.01, "In9–O94": 2.76, "In12–O130": 3.04, "In13–O90": 2.81, "In18–O60": 3.73, "In18–O112": 3.91, "In18–O115": 3.85, "In19–O125": 3.61, "In20–O117": 3.24, "In21–O104": 2.69, "In23–O111": 2.99, "In28–O67": 3.49, "In29–O112": 3.37, "In29–O130": 2.74, "In32–O83": 2.69, "In34–O86": 3.05, "In36–O209": 2.99, "In37–O223": 3.23, "In39–O97": 4.22, "In43–O100": 2.67, "In44–O112": 5.81, "In44–O239": 3.39, "In46–O57": 4.08, "In46–O64": 2.77, "In50–O127": 2.72}, "largest_move_of_a_host_atom_angstrom": {"within 5 Å": 2.52, "beyond": 1.39}, "localised_orbitals": [{"eV": -0.11, "spin": "both", "filling": 1.0, "share_on_the_near_atoms": 0.87, "largest_shares": {"S251": 0.35, "O57": 0.14, "O112": 0.1, "In29": 0.06}}], "included_correction_for_periodic_images_eV": 0.81}, {"charge": "+3", "net_spin_moment_mu_B": 1, "atoms": [{"atom": "S251", "bonds_angstrom": {"O57": 1.564, "In17": 2.467, "In18": 2.795, "Hf146": 2.951}, "bond_angles_degrees": [85.2, 88.7, 101.1, 106.6, 125.0, 149.8], "iao_charge": 0.56}, {"atom": "In1", "bonds_angstrom": {"O90": 2.086, "O70": 2.097, "O115": 2.107, "O57": 2.328, "O217": 2.348}, "iao_charge": 1.22, "iao_charge_in_the_clean_stack": 1.2}, {"atom": "O225", "bonds_angstrom": {"In21": 2.036, "In17": 2.078, "In46": 2.121}, "bond_angles_degrees": [100.2, 115.3, 119.1], "iao_charge": -0.83, "iao_charge_in_the_clean_stack": -0.82}, {"atom": "In2", "bonds_angstrom": {"O54": 2.109, "O67": 2.15, "O223": 2.153, "O73": 2.259, "O216": 2.287, "O122": 2.315}, "iao_charge": 1.26, "iao_charge_in_the_clean_stack": 1.25}, {"atom": "O79", "bonds_angstrom": {"In8": 2.046, "In48": 2.128, "In4": 2.159}, "bond_angles_degrees": [98.9, 104.8, 132.9], "iao_charge": -0.81, "iao_charge_in_the_clean_stack": -0.79}, {"atom": "In8", "bonds_angstrom": {"O79": 2.046, "O112": 2.149, "O64": 2.187, "O96": 2.242, "O57": 2.302}, "iao_charge": 1.24, "iao_charge_in_the_clean_stack": 1.21}, {"atom": "O115", "bonds_angstrom": {"In1": 2.107, "In7": 2.142, "In18": 2.212}, "bond_angles_degrees": [108.6, 111.6, 120.3], "iao_charge": -0.79, "iao_charge_in_the_clean_stack": -0.81}, {"atom": "O239", "bonds_angstrom": {"In11": 2.088, "In5": 2.157, "In44": 2.177}, "bond_angles_degrees": [93.0, 120.1, 122.3], "iao_charge": -0.84, "iao_charge_in_the_clean_stack": -0.82}], "new_bonds_angstrom": {"In1–O217": 2.35, "In2–O216": 2.29, "In8–O64": 2.19, "In13–O174": 2.18, "In17–S251": 2.47, "In18–S251": 2.79, "O57–S251": 1.56, "Hf138–O215": 2.77, "Hf146–S251": 2.95}, "broken_bonds_angstrom": {"In1–O225": 4.17, "In2–O79": 3.01, "In8–O115": 2.67, "In8–O239": 3.02, "In13–O90": 2.91, "In46–O57": 2.87}, "largest_move_of_a_host_atom_angstrom": {"within 5 Å": 1.56, "beyond": 0.36}, "hirshfeld_spins": {"S251": 0.52, "O57": 0.14, "O112": 0.12}, "hyperfine_couplings_MHz": [{"atom": "S251", "isotope": "S-33", "isotropic": 29.6, "principal_values": [-38.6, -35.2, 162.6]}, {"atom": "O112", "isotope": "O-17", "isotropic": -51.9, "principal_values": [-96.0, -30.3, -29.3]}, {"atom": "In17", "isotope": "In-115", "isotropic": -72.9, "principal_values": [-76.9, -74.5, -67.2]}, {"atom": "O57", "isotope": "O-17", "isotropic": -14.7, "principal_values": [-67.0, 10.7, 12.4]}], "localised_orbitals": [{"eV": -0.27, "spin": "up", "filling": 1.0, "share_on_the_near_atoms": 0.66, "largest_shares": {"S251": 0.27, "O57": 0.1, "O112": 0.08, "O126": 0.06}}, {"eV": -0.19, "spin": "down", "filling": 1.0, "share_on_the_near_atoms": 0.86, "largest_shares": {"S251": 0.35, "O57": 0.16, "O102": 0.1, "O225": 0.07}}, {"eV": 1.78, "spin": "down", "filling": 0.0, "share_on_the_near_atoms": 0.9, "largest_shares": {"S251": 0.48, "O57": 0.12, "O112": 0.11}}], "included_correction_for_periodic_images_eV": 0.41}, {"charge": "+2", "net_spin_moment_mu_B": 0, "atoms": [{"atom": "S251", "bonds_angstrom": {"O57": 1.646, "In17": 2.452, "In29": 2.576, "In18": 2.659}, "bond_angles_degrees": [92.7, 94.4, 95.9, 104.5, 114.5, 153.2], "iao_charge": 0.3}, {"atom": "In2", "bonds_angstrom": {"O54": 2.1, "O223": 2.148, "O67": 2.152, "O73": 2.244, "O122": 2.254, "O216": 2.326}, "iao_charge": 1.25, "iao_charge_in_the_clean_stack": 1.25}, {"atom": "O79", "bonds_angstrom": {"In8": 2.057, "In4": 2.125, "In48": 2.132}, "bond_angles_degrees": [105.8, 121.7, 127.6], "iao_charge": -0.81, "iao_charge_in_the_clean_stack": -0.79}, {"atom": "In7", "bonds_angstrom": {"O88": 2.147, "O85": 2.173, "O239": 2.182, "O84": 2.254, "O121": 2.275, "O61": 2.309}, "iao_charge": 1.24, "iao_charge_in_the_clean_stack": 1.23}, {"atom": "O115", "bonds_angstrom": {"In1": 2.155, "In13": 2.167, "In8": 2.427}, "bond_angles_degrees": [95.3, 95.5, 165.1], "iao_charge": -0.85, "iao_charge_in_the_clean_stack": -0.81}, {"atom": "In13", "bonds_angstrom": {"O185": 2.048, "O84": 2.145, "O60": 2.148, "O115": 2.167, "O90": 2.233}, "iao_charge": 1.2, "iao_charge_in_the_clean_stack": 1.19}, {"atom": "O56", "bonds_angstrom": {"Hf146": 2.04, "In31": 2.056, "Hf131": 2.246}, "bond_angles_degrees": [98.6, 118.1, 131.6], "iao_charge": -0.8, "iao_charge_in_the_clean_stack": -0.8}, {"atom": "In18", "bonds_angstrom": {"O112": 2.011, "O202": 2.052, "O116": 2.091, "O60": 2.154, "S251": 2.659}, "iao_charge": 1.15, "iao_charge_in_the_clean_stack": 1.2}], "new_bonds_angstrom": {"In2–O216": 2.33, "In7–O239": 2.18, "In11–O83": 2.26, "In13–O115": 2.17, "In17–S251": 2.45, "In18–S251": 2.66, "In29–S251": 2.58, "In31–O185": 2.4, "In44–O111": 2.27, "In51–O61": 2.26, "O57–S251": 1.65}, "broken_bonds_angstrom": {"In2–O79": 3.19, "In7–O115": 2.78, "In13–O56": 2.89, "In18–O115": 2.64, "In24–O61": 3.36, "In29–O112": 3.44, "In44–O239": 3.86, "In46–O57": 2.85, "In51–O83": 2.94, "Hf147–O185": 3.11}, "largest_move_of_a_host_atom_angstrom": {"within 5 Å": 1.31, "beyond": 0.8}, "localised_orbitals": [{"eV": -0.38, "spin": "both", "filling": 1.0, "share_on_the_near_atoms": 0.65, "largest_shares": {"S251": 0.22, "O112": 0.15, "O57": 0.09, "O239": 0.06}}, {"eV": -0.15, "spin": "both", "filling": 1.0, "share_on_the_near_atoms": 0.8, "largest_shares": {"S251": 0.32, "O57": 0.16, "O102": 0.09, "O60": 0.07}}], "included_correction_for_periodic_images_eV": 0.19}, {"charge": "+1", "net_spin_moment_mu_B": 1, "atoms": [{"atom": "S251", "bonds_angstrom": {"In17": 2.398, "In29": 2.497, "In18": 2.638, "Hf146": 3.147}, "bond_angles_degrees": [77.5, 88.1, 91.7, 95.4, 124.5, 165.6], "iao_charge": -0.15}, {"atom": "O57", "bonds_angstrom": {"In1": 2.074, "In8": 2.183, "In46": 2.349}, "bond_angles_degrees": [99.1, 104.5, 142.7], "iao_charge": -0.7, "iao_charge_in_the_clean_stack": -0.85}, {"atom": "In2", "bonds_angstrom": {"O54": 2.102, "O67": 2.13, "O223": 2.132, "O122": 2.26, "O73": 2.282, "O216": 2.446}, "iao_charge": 1.26, "iao_charge_in_the_clean_stack": 1.25}, {"atom": "O79", "bonds_angstrom": {"In8": 2.093, "In48": 2.151, "In4": 2.162}, "bond_angles_degrees": [104.2, 113.3, 123.3], "iao_charge": -0.8, "iao_charge_in_the_clean_stack": -0.79}, {"atom": "In8", "bonds_angstrom": {"O112": 2.057, "O79": 2.093, "O57": 2.183, "O96": 2.239, "O239": 2.307}, "iao_charge": 1.23, "iao_charge_in_the_clean_stack": 1.21}, {"atom": "O115", "bonds_angstrom": {"In13": 2.19, "In1": 2.258, "In7": 2.42, "In18": 2.492}, "bond_angles_degrees": [87.8, 93.5, 97.3, 99.6, 114.4, 144.6], "iao_charge": -0.84, "iao_charge_in_the_clean_stack": -0.81}, {"atom": "In13", "bonds_angstrom": {"O185": 2.041, "O60": 2.132, "O84": 2.146, "O115": 2.19, "O90": 2.245}, "iao_charge": 1.19, "iao_charge_in_the_clean_stack": 1.19}, {"atom": "O56", "bonds_angstrom": {"Hf146": 2.059, "In31": 2.065, "Hf131": 2.283}, "bond_angles_degrees": [97.7, 115.8, 131.9], "iao_charge": -0.8, "iao_charge_in_the_clean_stack": -0.8}], "new_bonds_angstrom": {"In2–O216": 2.45, "In7–O239": 2.2, "In13–O115": 2.19, "In17–S251": 2.4, "In18–S251": 2.64, "In29–S251": 2.5, "In31–O185": 2.39, "In44–O111": 2.25, "In51–O61": 2.24, "Hf146–S251": 3.15}, "broken_bonds_angstrom": {"In2–O79": 2.82, "In8–O115": 2.61, "In13–O56": 2.72, "In24–O61": 3.34, "In29–O112": 3.16, "In44–O239": 3.76, "In51–O83": 2.95, "Hf147–O185": 3.07}, "largest_move_of_a_host_atom_angstrom": {"within 5 Å": 1.19, "beyond": 0.75}, "hirshfeld_spins": {"S251": 0.45, "O57": 0.41}, "hyperfine_couplings_MHz": [{"atom": "O57", "isotope": "O-17", "isotropic": -98.0, "principal_values": [-237.9, -28.4, -27.7]}, {"atom": "S251", "isotope": "S-33", "isotropic": 79.3, "principal_values": [27.3, 27.5, 183.1]}, {"atom": "In17", "isotope": "In-115", "isotropic": -67.8, "principal_values": [-72.5, -68.3, -62.5]}, {"atom": "In29", "isotope": "In-115", "isotropic": -50.1, "principal_values": [-54.2, -51.3, -44.9]}], "localised_orbitals": [{"eV": -0.23, "spin": "down", "filling": 1.0, "share_on_the_near_atoms": 0.63, "largest_shares": {"S251": 0.24, "O64": 0.11, "O60": 0.09, "O57": 0.08}}, {"eV": 0.29, "spin": "up", "filling": 1.0, "share_on_the_near_atoms": 0.88, "largest_shares": {"S251": 0.47, "O57": 0.22}}, {"eV": 2.62, "spin": "down", "filling": 0.0, "share_on_the_near_atoms": 0.54, "largest_shares": {"S251": 0.24, "O57": 0.2}}], "included_correction_for_periodic_images_eV": 0.05}, {"charge": "0", "net_spin_moment_mu_B": 0, "atoms": [{"atom": "S251", "bonds_angstrom": {"In17": 2.367, "In29": 2.492, "In18": 2.643, "In1": 2.74, "Hf146": 2.796}, "iao_charge": -0.38}, {"atom": "In8", "bonds_angstrom": {"O112": 2.072, "O57": 2.107, "O79": 2.159, "O96": 2.221, "O239": 2.338}, "iao_charge": 1.22, "iao_charge_in_the_clean_stack": 1.21}, {"atom": "O115", "bonds_angstrom": {"In13": 2.226, "In1": 2.284, "In7": 2.343, "In18": 2.387}, "bond_angles_degrees": [89.0, 93.7, 98.5, 101.6, 111.8, 144.6], "iao_charge": -0.83, "iao_charge_in_the_clean_stack": -0.81}, {"atom": "In13", "bonds_angstrom": {"O185": 2.042, "O60": 2.124, "O84": 2.151, "O115": 2.226, "O90": 2.234}, "iao_charge": 1.19, "iao_charge_in_the_clean_stack": 1.19}, {"atom": "O56", "bonds_angstrom": {"In31": 2.073, "Hf146": 2.08, "Hf131": 2.321}, "bond_angles_degrees": [97.4, 113.5, 132.8], "iao_charge": -0.81, "iao_charge_in_the_clean_stack": -0.8}, {"atom": "In24", "bonds_angstrom": {"O107": 2.055, "O202": 2.117, "O84": 2.128, "O68": 2.159, "O174": 2.172}, "iao_charge": 1.21, "iao_charge_in_the_clean_stack": 1.22}, {"atom": "O61", "bonds_angstrom": {"In5": 2.108, "In12": 2.126, "In51": 2.243, "In7": 2.442}, "bond_angles_degrees": [87.9, 97.2, 100.4, 104.6, 117.5, 144.1], "iao_charge": -0.82, "iao_charge_in_the_clean_stack": -0.83}, {"atom": "In29", "bonds_angstrom": {"O250": 2.047, "O87": 2.107, "O130": 2.226, "O102": 2.303, "S251": 2.492}, "iao_charge": 1.14, "iao_charge_in_the_clean_stack": 1.25}], "new_bonds_angstrom": {"In1–S251": 2.74, "In7–O239": 2.23, "In13–O115": 2.23, "In17–S251": 2.37, "In18–S251": 2.64, "In29–S251": 2.49, "In31–O185": 2.37, "In44–O111": 2.24, "In51–O61": 2.24, "Hf146–S251": 2.8}, "broken_bonds_angstrom": {"In8–O115": 2.64, "In13–O56": 2.61, "In24–O61": 3.32, "In29–O112": 2.92, "In44–O239": 3.69, "In51–O83": 2.99, "Hf147–O185": 3.1}, "largest_move_of_a_host_atom_angstrom": {"within 5 Å": 1.12, "beyond": 0.73}, "localised_orbitals": [{"eV": -0.05, "spin": "both", "filling": 1.0, "share_on_the_near_atoms": 0.72, "largest_shares": {"S251": 0.26, "O102": 0.11, "O60": 0.1, "O126": 0.07}}, {"eV": 0.32, "spin": "both", "filling": 1.0, "share_on_the_near_atoms": 0.86, "largest_shares": {"S251": 0.47, "O57": 0.13}}], "included_correction_for_periodic_images_eV": 0.0}], "higher_forms_with_the_passivant": {"charge +6": {"HSE06": [{"eV_higher": 0.65, "net_spin_moment_mu_B": 0, "new_bonds_angstrom": {"In1–O97": 2.08, "In6–O100": 2.4, "In8–O223": 2.23, "In11–O83": 2.19, "In13–O174": 2.21, "In17–O112": 2.15, "In18–O57": 2.15, "In20–O66": 2.26, "In20–O125": 2.22, "In23–O78": 2.35, "In28–O248": 2.23, "In29–O107": 2.12, "In29–O174": 2.38, "In29–O197": 2.36, "In31–O185": 2.37, "In34–O64": 2.12, "In41–O86": 2.5, "In44–O117": 2.33, "In46–O104": 2.23, "In46–O220": 2.29, "In49–O127": 2.39, "O57–S251": 1.52, "O59–Hf141": 2.34, "O87–S251": 1.5, "O93–Hf147": 2.29, "O112–S251": 1.57, "Hf138–O215": 2.61, "Hf149–O219": 2.35}, "broken_bonds_angstrom": {"In1–O57": 4.05, "In1–O115": 3.53, "In2–O79": 2.67, "In8–O112": 4.01, "In9–O94": 2.66, "In12–O87": 3.5, "In13–O90": 3.33, "In18–O112": 3.05, "In19–O125": 3.58, "In20–O117": 3.13, "In21–O104": 2.67, "In23–O111": 2.77, "In24–O174": 3.1, "In28–O67": 3.41, "In29–O87": 3.33, "In29–O112": 4.1, "In29–O130": 3.87, "In32–O83": 2.67, "In34–O86": 2.95, "In36–O209": 2.99, "In37–O223": 3.12, "In39–O97": 4.08, "In43–O100": 2.64, "In44–O112": 5.28, "In46–O57": 5.49, "In46–O64": 3.07, "Hf147–O185": 3.29}}], "r²SCAN": [{"eV_higher": 0.1, "net_spin_moment_mu_B": 0, "new_bonds_angstrom": {"In1–O97": 2.11, "In8–O223": 2.23, "In11–O83": 2.23, "In16–O184": 2.31, "In17–O112": 2.18, "In18–O89": 2.23, "In18–O130": 2.14, "In18–S251": 2.64, "In20–O66": 2.28, "In20–O125": 2.29, "In23–O78": 2.2, "In28–O248": 2.21, "In29–O107": 2.15, "In29–O174": 2.26, "In29–O201": 2.43, "In31–O185": 2.27, "In34–O64": 2.17, "In41–O86": 2.44, "In44–O111": 2.27, "In44–O117": 2.18, "In46–O104": 2.2, "In49–O127": 2.3, "O57–S251": 1.51, "O59–Hf141": 2.34, "O87–S251": 1.5, "O93–Hf147": 2.43, "O112–S251": 1.53, "Hf138–O215": 2.41, "Hf139–O250": 2.35}, "broken_bonds_angstrom": {"In1–O57": 3.08, "In1–O225": 2.85, "In8–O112": 4.13, "In9–O94": 2.67, "In12–O87": 3.29, "In12–O130": 3.01, "In15–O87": 3.13, "In18–O60": 3.65, "In18–O112": 3.7, "In18–O115": 3.82, "In19–O125": 3.57, "In20–O117": 3.2, "In21–O104": 2.64, "In23–O111": 3.09, "In24–O174": 2.68, "In28–O67": 3.53, "In29–O112": 3.94, "In29–O130": 4.09, "In32–O83": 2.68, "In33–O184": 3.07, "In34–O86": 2.72, "In34–O88": 2.73, "In36–O209": 2.9, "In37–O223": 3.13, "In39–O97": 4.2, "In44–O112": 5.63, "In44–O239": 3.28, "In46–O57": 3.92, "In46–O64": 2.59, "In47–O87": 3.1, "In50–O127": 2.58, "Hf147–O185": 3.57}}, {"eV_higher": 0.34, "net_spin_moment_mu_B": 0, "new_bonds_angstrom": {"In1–O97": 2.11, "In1–O112": 2.38, "In8–O223": 2.24, "In11–O83": 2.23, "In13–O174": 2.2, "In17–O112": 2.2, "In18–S251": 2.59, "In20–O66": 2.26, "In20–O125": 2.23, "In23–O78": 2.36, "In28–O248": 2.22, "In29–O107": 2.1, "In31–O185": 2.32, "In33–O242": 2.47, "In34–O64": 2.16, "In44–O117": 2.27, "In46–O104": 2.22, "In46–O220": 2.31, "In49–O127": 2.27, "O57–S251": 1.49, "O59–Hf141": 2.75, "O87–S251": 1.49, "O93–Hf147": 2.45, "O112–S251": 1.56, "Hf138–O215": 2.48}, "broken_bonds_angstrom": {"In1–O57": 3.32, "In1–O115": 3.66, "In2–O79": 2.7, "In8–O112": 4.21, "In12–O87": 3.47, "In13–O90": 3.26, "In15–O87": 3.06, "In18–O112": 3.05, "In19–O125": 3.59, "In20–O117": 3.06, "In21–O104": 2.66, "In23–O111": 2.74, "In24–O174": 2.98, "In28–O67": 3.52, "In29–O112": 3.93, "In29–O130": 3.57, "In32–O83": 2.65, "In33–O184": 3.07, "In34–O88": 3.13, "In36–O209": 2.85, "In37–O223": 3.04, "In39–O97": 4.05, "In44–O112": 5.57, "In46–O57": 4.19, "In46–O64": 3.02, "In47–O87": 3.02, "Hf147–O185": 3.38}}, {"eV_higher": 0.4, "net_spin_moment_mu_B": 0, "new_bonds_angstrom": {"In1–O97": 2.09, "In8–O223": 2.31, "In11–O83": 2.22, "In13–O174": 2.21, "In17–O112": 2.16, "In18–O57": 2.16, "In20–O66": 2.26, "In20–O125": 2.25, "In23–O78": 2.4, "In28–O248": 2.23, "In29–O107": 2.14, "In29–O174": 2.38, "In29–O197": 2.36, "In31–O185": 2.34, "In34–O64": 2.14, "In44–O117": 2.28, "In46–O104": 2.24, "In46–O220": 2.31, "In49–O127": 2.35, "O57–S251": 1.53, "O59–Hf141": 2.29, "O87–S251": 1.51, "O93–Hf147": 2.3, "O112–S251": 1.59, "Hf138–O215": 2.47, "Hf149–O219": 2.34}, "broken_bonds_angstrom": {"In1–O57": 3.98, "In1–O115": 3.28, "In2–O79": 2.69, "In8–O112": 4.02, "In12–O87": 3.47, "In13–O90": 3.24, "In18–O112": 2.98, "In19–O125": 3.57, "In20–O117": 3.1, "In21–O104": 2.59, "In23–O111": 2.73, "In24–O174": 3.07, "In28–O67": 3.45, "In29–O87": 3.31, "In29–O112": 4.09, "In29–O130": 3.88, "In32–O83": 2.61, "In33–O184": 3.1, "In34–O86": 2.89, "In36–O209": 2.92, "In37–O223": 3.06, "In39–O97": 4.1, "In44–O112": 5.25, "In46–O57": 5.46, "In46–O64": 3.0, "Hf147–O185": 3.23, "Hf168–O244": 3.16}}]}, "charge +5": {"HSE06": [{"eV_higher": 0.19, "net_spin_moment_mu_B": 1, "new_bonds_angstrom": {"In1–O97": 2.11, "In1–O112": 2.45, "In6–O100": 2.39, "In8–O223": 2.18, "In11–O83": 2.2, "In13–O174": 2.15, "In17–O112": 2.23, "In18–S251": 2.64, "In20–O66": 2.25, "In20–O125": 2.21, "In23–O78": 2.43, "In28–O248": 2.23, "In29–O107": 2.21, "In33–O242": 2.45, "In34–O64": 2.16, "In41–O86": 2.42, "In44–O117": 2.35, "In46–O104": 2.23, "In46–O220": 2.29, "In49–O127": 2.4, "O57–S251": 1.47, "O93–Hf147": 2.8, "O112–S251": 1.52, "Hf138–O215": 2.65}, "broken_bonds_angstrom": {"In1–O57": 3.55, "In1–O115": 3.73, "In2–O79": 2.71, "In8–O112": 4.21, "In13–O90": 3.32, "In18–O112": 3.11, "In19–O125": 3.57, "In20–O117": 3.0, "In21–O104": 2.65, "In24–O174": 2.9, "In28–O67": 3.39, "In29–O112": 3.83, "In29–O130": 2.77, "In32–O83": 2.65, "In34–O86": 3.02, "In36–O209": 2.99, "In37–O223": 3.07, "In39–O97": 4.07, "In43–O100": 2.66, "In44–O112": 5.61, "In45–O223": 2.67, "In46–O57": 4.24, "In46–O64": 3.1, "Hf147–O185": 3.0}}], "r²SCAN": [{"eV_higher": 0.36, "net_spin_moment_mu_B": 1, "new_bonds_angstrom": {"In1–O97": 2.13, "In1–O112": 2.4, "In8–O223": 2.23, "In11–O83": 2.23, "In13–O174": 2.18, "In17–O112": 2.22, "In18–S251": 2.62, "In20–O66": 2.27, "In20–O125": 2.24, "In23–O78": 2.43, "In28–O248": 2.24, "In29–O107": 2.25, "In29–S251": 2.86, "In33–O242": 2.47, "In34–O64": 2.18, "In41–O86": 2.47, "In44–O117": 2.33, "In46–O104": 2.25, "In46–O220": 2.3, "In49–O127": 2.4, "O57–S251": 1.48, "O112–S251": 1.54, "Hf138–O215": 2.51}, "broken_bonds_angstrom": {"In1–O57": 3.49, "In1–O115": 3.63, "In2–O79": 2.72, "In8–O112": 4.22, "In13–O90": 3.2, "In18–O112": 3.07, "In19–O125": 3.55, "In20–O117": 2.95, "In21–O104": 2.57, "In24–O174": 2.69, "In28–O67": 3.44, "In29–O112": 3.81, "In29–O130": 2.51, "In32–O83": 2.6, "In33–O184": 3.07, "In34–O86": 2.94, "In36–O209": 2.93, "In37–O223": 3.03, "In39–O97": 4.06, "In44–O112": 5.6, "In46–O57": 4.17, "In46–O64": 3.04}}]}, "charge +4": {"r²SCAN": [{"eV_higher": 0.19, "net_spin_moment_mu_B": 0, "new_bonds_angstrom": {"In1–O97": 2.13, "In1–O112": 2.31, "In8–O223": 2.29, "In11–O83": 2.25, "In13–O174": 2.18, "In17–O112": 2.17, "In18–S251": 2.46, "In20–O66": 2.27, "In20–O125": 2.25, "In23–O78": 2.41, "In28–O248": 2.26, "In29–O107": 2.39, "In29–S251": 2.65, "In33–O242": 2.49, "In34–O64": 2.18, "In41–O86": 2.47, "In44–O117": 2.33, "In46–O104": 2.24, "In46–O220": 2.31, "In49–O127": 2.38, "O57–S251": 1.52, "O112–S251": 1.59, "Hf138–O215": 2.54}, "broken_bonds_angstrom": {"In1–O57": 3.49, "In1–O115": 3.44, "In8–O112": 4.13, "In13–O90": 3.11, "In18–O112": 3.03, "In19–O125": 3.55, "In20–O117": 2.99, "In21–O104": 2.56, "In24–O174": 2.63, "In28–O67": 3.34, "In29–O112": 3.65, "In32–O83": 2.6, "In33–O184": 3.06, "In34–O86": 2.94, "In36–O209": 2.94, "In37–O223": 3.04, "In39–O97": 4.07, "In44–O112": 5.58, "In46–O57": 4.29, "In46–O64": 3.03}}, {"eV_higher": 0.54, "net_spin_moment_mu_B": 0, "new_bonds_angstrom": {"In1–O97": 2.22, "In1–S251": 2.59, "In8–O223": 2.27, "In11–O83": 2.24, "In13–O174": 2.18, "In17–S251": 2.68, "In20–O66": 2.28, "In20–O125": 2.26, "In23–O78": 2.44, "In28–O248": 2.25, "In34–O64": 2.15, "In41–O86": 2.46, "In44–O117": 2.37, "In46–O104": 2.25, "In46–O220": 2.29, "In49–O127": 2.42, "O57–S251": 1.53, "O112–S251": 1.59, "Hf138–O215": 2.53}, "broken_bonds_angstrom": {"In1–O57": 3.5, "In1–O115": 3.6, "In8–O112": 3.78, "In13–O90": 3.15, "In19–O125": 3.51, "In20–O117": 2.88, "In21–O104": 2.51, "In24–O174": 2.69, "In28–O67": 3.39, "In33–O184": 3.05, "In34–O86": 2.95, "In36–O209": 2.94, "In37–O223": 3.0, "In39–O97": 3.97, "In44–O112": 4.41, "In46–O57": 4.08, "In46–O64": 3.07}}, {"eV_higher": 0.63, "net_spin_moment_mu_B": 0, "new_bonds_angstrom": {"In1–O97": 2.16, "In1–S251": 2.64, "In8–O223": 2.27, "In11–O83": 2.25, "In13–O174": 2.15, "In17–O112": 2.15, "In18–S251": 2.48, "In20–O66": 2.29, "In20–O125": 2.26, "In23–O78": 2.49, "In28–O248": 2.24, "In31–O185": 2.42, "In34–O64": 2.18, "In41–O86": 2.44, "In44–O117": 2.34, "In46–O104": 2.28, "In46–O220": 2.33, "In49–O127": 2.42, "O57–S251": 1.53, "O112–S251": 1.56, "Hf138–O215": 2.51}, "broken_bonds_angstrom": {"In1–O57": 3.38, "In1–O115": 3.83, "In8–O112": 4.5, "In13–O90": 3.14, "In18–O112": 3.19, "In19–O125": 3.53, "In20–O117": 2.89, "In24–O174": 2.77, "In28–O67": 3.4, "In29–O130": 2.59, "In33–O184": 3.05, "In34–O86": 2.96, "In36–O209": 2.93, "In37–O223": 2.96, "In39–O97": 4.0, "In44–O112": 5.14, "In46–O57": 4.19, "In46–O64": 2.97, "Hf147–O185": 3.03}}, {"eV_higher": 0.72, "net_spin_moment_mu_B": 0, "new_bonds_angstrom": {"In1–O97": 2.24, "In13–O174": 2.17, "In17–S251": 2.6, "In20–O66": 2.29, "In20–O125": 2.26, "In23–O78": 2.35, "In28–O248": 2.26, "In34–O64": 2.2, "In41–O86": 2.47, "In44–O117": 2.3, "In46–O104": 2.26, "In46–O220": 2.29, "O57–S251": 1.58, "O112–S251": 1.6, "Hf138–O215": 2.63}, "broken_bonds_angstrom": {"In1–O115": 4.26, "In8–O112": 3.27, "In13–O90": 3.22, "In19–O125": 3.5, "In20–O117": 2.98, "In21–O104": 2.55, "In23–O96": 2.86, "In24–O174": 2.76, "In28–O67": 3.38, "In33–O184": 2.97, "In34–O86": 2.9, "In36–O209": 2.92, "In39–O97": 3.95, "In44–O112": 3.81, "In46–O57": 4.12, "In46–O64": 2.95}}, {"eV_higher": 1.32, "net_spin_moment_mu_B": 0, "new_bonds_angstrom": {"In1–O217": 2.38, "In2–O216": 2.31, "In8–O64": 2.24, "In13–O174": 2.19, "In17–S251": 2.5, "O57–S251": 1.58, "O112–S251": 1.64, "Hf138–O215": 2.58, "Hf146–S251": 3.14}, "broken_bonds_angstrom": {"In1–O225": 4.13, "In2–O79": 2.82, "In8–O239": 2.98, "In13–O90": 2.73, "In29–O112": 2.51, "In33–O184": 2.88, "In44–O112": 3.09, "In46–O57": 2.82}}, {"eV_higher": 1.96, "net_spin_moment_mu_B": 0, "new_bonds_angstrom": {"In1–O104": 2.36, "In1–O173": 2.48, "In2–O216": 2.33, "In8–O64": 2.25, "In13–O174": 2.18, "In17–S251": 2.84, "In18–S251": 2.76, "In38–O202": 2.25, "O57–S251": 1.57, "O60–S251": 1.67, "O93–Hf147": 2.66, "Hf138–O215": 2.61, "Hf149–O219": 2.46}, "broken_bonds_angstrom": {"In1–O115": 4.48, "In2–O79": 2.82, "In8–O96": 2.63, "In8–O239": 3.19, "In13–O90": 3.5, "In18–O60": 2.94, "In19–O125": 2.75, "In24–O174": 2.87, "In33–O184": 2.86, "In39–O97": 3.29, "In46–O57": 3.49, "O102–Hf147": 3.16}}, {"eV_higher": 2.1, "net_spin_moment_mu_B": 0, "new_bonds_angstrom": {"In2–O216": 2.3, "In8–O64": 2.22, "In13–O174": 2.2, "In17–O57": 2.39, "In17–S251": 2.45, "In29–S251": 2.62, "In35–O101": 2.43, "O102–S251": 1.58, "O106–S251": 1.63}, "broken_bonds_angstrom": {"In1–O225": 2.97, "In2–O79": 3.13, "In8–O115": 2.54, "In8–O239": 3.1, "In12–O87": 2.76, "In13–O90": 2.93, "In17–O102": 2.84, "In47–O102": 2.82, "O106–Hf153": 3.05}}]}, "charge +3": {"r²SCAN": [{"eV_higher": 0.17, "net_spin_moment_mu_B": 1, "new_bonds_angstrom": {"In1–O217": 2.19, "In1–S251": 2.55, "In2–O216": 2.33, "In8–O64": 2.33, "In13–O174": 2.2, "In17–S251": 2.57, "O57–S251": 1.57}, "broken_bonds_angstrom": {"In1–O57": 3.31, "In1–O225": 4.25, "In2–O79": 2.86, "In8–O115": 2.77, "In8–O239": 2.96, "In13–O90": 2.68}}]}, "charge +2": {"HSE06": [{"eV_higher": 0.06, "net_spin_moment_mu_B": 0, "new_bonds_angstrom": {"In2–O216": 2.3, "In8–O64": 2.21, "In13–O174": 2.19, "In17–S251": 2.41, "In18–S251": 2.73, "In29–S251": 2.74, "O57–S251": 1.66, "Hf146–S251": 2.85}, "broken_bonds_angstrom": {"In1–O225": 3.67, "In2–O79": 3.07, "In8–O115": 2.61, "In8–O239": 3.06, "In13–O90": 2.91, "In46–O57": 2.72}}], "r²SCAN": [{"eV_higher": 0.06, "net_spin_moment_mu_B": 0, "new_bonds_angstrom": {"In2–O216": 2.33, "In8–O64": 2.24, "In13–O174": 2.2, "In17–S251": 2.41, "In18–S251": 2.72, "In29–S251": 2.82, "O57–S251": 1.67, "Hf146–S251": 2.81}, "broken_bonds_angstrom": {"In1–O225": 3.83, "In2–O79": 2.96, "In8–O239": 3.02, "In13–O90": 2.78, "In46–O57": 2.75}}, {"eV_higher": 0.18, "net_spin_moment_mu_B": 0, "new_bonds_angstrom": {"In1–O104": 2.45, "In2–O216": 2.38, "In8–O64": 2.38, "In13–O174": 2.21, "In17–S251": 2.43, "In18–S251": 2.74, "In29–S251": 2.78, "O57–S251": 1.66, "Hf138–O215": 2.64, "Hf146–S251": 2.77}, "broken_bonds_angstrom": {"In1–O115": 3.98, "In2–O79": 2.72, "In8–O239": 3.04, "In13–O90": 3.3, "In19–O125": 2.75, "In24–O61": 2.78, "In39–O97": 3.33, "In46–O57": 2.79}}, {"eV_higher": 0.57, "net_spin_moment_mu_B": 0, "new_bonds_angstrom": {"In2–O216": 2.34, "In8–O64": 2.37, "In13–O174": 2.31, "In17–S251": 2.48, "In18–S251": 2.86, "In29–S251": 2.65, "In31–O185": 2.38, "In38–O202": 2.2, "O55–Hf146": 2.17, "O106–S251": 1.68, "Hf146–O191": 2.15}, "broken_bonds_angstrom": {"In1–O115": 3.46, "In2–O79": 2.95, "In8–O239": 3.2, "In13–O90": 3.35, "O60–Hf146": 4.52, "O106–Hf146": 3.73}}, {"eV_higher": 1.09, "net_spin_moment_mu_B": 0, "new_bonds_angstrom": {"In13–O174": 2.2, "In17–S251": 2.57, "In29–O107": 2.28, "In29–S251": 2.52, "In31–O185": 2.34, "O112–S251": 1.71}, "broken_bonds_angstrom": {"In13–O90": 2.88, "In29–O112": 3.08, "In33–O184": 2.86, "Hf147–O185": 2.99}}]}, "charge +1": {"HSE06": [{"eV_higher": 0.08, "net_spin_moment_mu_B": 1, "new_bonds_angstrom": {"In2–O216": 2.37, "In8–O64": 2.25, "In13–O174": 2.22, "In17–S251": 2.38, "In18–S251": 2.66, "In29–S251": 2.6, "Hf146–S251": 2.75}, "broken_bonds_angstrom": {"In1–O225": 3.34, "In2–O79": 2.88, "In8–O115": 2.71, "In8–O239": 3.15, "In13–O90": 2.86}}], "r²SCAN": [{"eV_higher": 0.18, "net_spin_moment_mu_B": 1, "new_bonds_angstrom": {"In2–O216": 2.42, "In8–O64": 2.3, "In13–O174": 2.24, "In17–S251": 2.38, "In18–S251": 2.66, "In29–S251": 2.62, "Hf146–S251": 2.74}, "broken_bonds_angstrom": {"In1–O225": 3.32, "In2–O79": 2.73, "In8–O115": 2.58, "In8–O239": 3.1, "In13–O90": 2.72}}]}}, "run_times": ["r²SCAN relaxation in our DFT code, 40 runs (249 to 250 atoms): 114 to 3,246 s each on 16 vCPUs (AMD EPYC, Intel Xeon).", "search of the defect's forms with the learned potential PET-MAD, 5 runs (249 to 250 atoms): 232 to 637 s each on 16 vCPUs (AMD EPYC).", "r²SCAN single point with a search for lower states in our DFT code, 2 runs (249 to 250 atoms): 163 to 236 s each on 32 vCPUs (AMD EPYC).", "r²SCAN rough single points on the proposed forms in our DFT code, 7 runs (249 to 250 atoms): 77 to 291 s each on 16 vCPUs (AMD EPYC, Intel Xeon).", "relaxations with a learned potential, and not DFT, 21 runs (249 to 250 atoms): 7 to 23 s each on one shared H100.", "HSE06 relaxation in our DFT code, 4 runs (249 to 250 atoms): 25 to 67 s each on one H200.", "HSE06 single point with a search for lower states in our DFT code, 3 runs (249 to 250 atoms): 55 to 62 s each on one H200.", "HSE06 relaxation in our DFT code, 14 runs (249 to 250 atoms): 25 to 59 s each on one H100.", "r²SCAN relaxation in our DFT code, 34 runs (250 atoms): 13 to 56 s each on one H100.", "r²SCAN single point with a search for lower states in our DFT code, 13 runs (250 atoms): 17 to 40 s each on one H100.", "HSE06 single point with a search for lower states in our DFT code, 10 runs (250 atoms): 59 to 129 s each on one H100.", "HISS single point with a search for lower states in our DFT code, 3 runs (249 to 250 atoms): 81 to 93 s each on one H200.", "TASK single point with a search for lower states in our DFT code, 3 runs (249 to 250 atoms): 154 to 286 s each on 32 vCPUs (AMD EPYC).", "HISS single point with a search for lower states in our DFT code, 7 runs (250 atoms): 79 to 97 s each on one H100.", "TASK single point with a search for lower states in our DFT code, 7 runs (250 atoms): 18 to 29 s each on one H100."]}